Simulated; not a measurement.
{"formula": "Nd3Ni13B2", "space_group": "P6/mmm", "property": "relaxed structure and ground state", "method": {"name": "rev-vdW-DF2", "program": "VASP 6.6.1", "in_general": "The crystal is relaxed with density functional theory in VASP, a plane-wave PAW code, using rev-vdW-DF2, a nonlocal van der Waals functional, with spin. DFT starts from a learned potential's guess (PET-MAD or PET-OMat) where that lies near the starting structure, and from the starting structure too where the guess goes far. A few collinear magnetic orders are tried wherever a moment survives, and the relaxation keeps the starting symmetry unless such an order lowers it. All this is at 0 K, for perfectly ordered crystals, without zero-point energy, spin–orbit coupling or a Hubbard U. VASP gives the energies, forces and stresses, and our own optimiser moves the atoms and the cell, with the stress corrected for the finite cutoff.", "caveats": ["Holding 4f in the core can leave false steps in formation energy against La and Lu, which keep it in the valence. We haven't measured them in rev-vdW-DF2. A frozen 4f shell overstates the lanthanides' contraction. In our r²SCAN tests against measured cells, insulators' volumes were typically 2% too large with Pr or Nd and 1 to 2% too small with Dy to Tm, against 0.5% too large with Y, La or Lu.", "This functional's exchange is a GGA's, which makes a magnetic insulator's gap far too narrow, or closes it. In our test rev-vdW-DF2 gave NiCl₂ 1.0 eV, where HSE06 gave 4.2.", "Our PAW files hold the 4f electrons of Nd in the core, as those of a trivalent ion, so its 4f moments and levels are left out unless a method treats that shell by name."]}, "notes": ["Nd is calculated as trivalent, with its 4f electrons held in the core, so their moment and levels are left out.", "Holding 4f in the core can leave false steps in formation energy against La and Lu, which keep it in the valence. We haven't measured them in rev-vdW-DF2. A frozen 4f shell overstates the lanthanides' contraction. In our r²SCAN tests against measured cells, insulators' volumes were typically 2% too large with Pr or Nd and 1 to 2% too small with Dy to Tm, against 0.5% too large with Y, La or Lu.", "This functional's exchange is a GGA's, which makes a magnetic insulator's gap far too narrow, or closes it. In our test rev-vdW-DF2 gave NiCl₂ 1.0 eV, where HSE06 gave 4.2."], "values": {"volume_Å3_per_atom": 13.09, "density_g_per_cm3": 8.58, "formation_energy_eV_per_atom": -0.394, "band_gap_eV": 0.0, "magnetic_order_without_4f_moments": "ferromagnetic", "net_spin_moment_without_4f_moments_μB_per_formula_unit": 1.11, "largest_atomic_spin_moment_without_4f_moments_μB": 0.24}, "structure": {"cell": {"a": 4.999, "c": 10.886}, "sites": [["Nd", "1a", 0, 0, 0], ["Nd", "2e", 0, 0, 0.3282], ["Ni", "3g", 0.5, 0, 0.5], ["Ni", "4h", "1/3", "2/3", 0.3191], ["Ni", "6i", 0.5, 0, 0.1334], ["B", "2c", "1/3", "2/3", 0]], "relaxed_in": "rev-vdW-DF2", "starting_structure": "a measured one from the Crystallography Open Database", "before_relaxation": {"space_group": "P6/mmm", "cell": {"a": 5.005, "c": 10.904}, "sites": [["Nd", "1a", 0, 0, 0], ["Nd", "2e", 0, 0, 0.328], ["Ni", "3g", 0.5, 0, 0.5], ["Ni", "4h", "1/3", "2/3", 0.323], ["Ni", "6i", 0.5, 0, 0.134], ["B", "2c", "1/3", "2/3", 0]]}}, "measured": ["Measured at an unlisted temperature: a = 5.005 Å and c = 10.904 Å (Dopovidi Akademii Nauk Ukrains'koi RSR, Seriya A: Fiziko-Matematichni Ta Tekhnichni Nauki 43, 87, 1981; COD 1510785). The relaxed volume is 0.4% smaller. In the measured cell, the relaxed fractional coordinates put every atom within 0.05 Å of its measured place."], "notes_on_the_results": {"notes": ["Relaxed Nd₃Ni₁₃B₂: space group P6/mmm, 18 atoms in the primitive cell, 13.09 Å³ per atom, 8.58 g/cm³", "Neighbours: Nd1 has 6 B at 2.89 Å, 12 Ni at 2.89 Å and 2 Nd at 3.57 Å. Nd2 has 18 Ni (6 at 2.89, 6 at 3.12 and 6 at 3.28 Å) and 2 Nd at 3.57 and 3.74 Å. Ni1 has 8 Ni (4 at 2.44 and 4 at 2.50 Å) and 4 Nd at 3.12 Å [icosahedron]. Ni2 has 9 Ni (3 at 2.44, 3 at 2.48 and 3 at 2.89 Å) and 3 Nd at 2.89 Å. Ni3 has 2 B at 2.05 Å (90° apart), 6 Ni (2 at 2.48 and 4 at 2.50 Å) and 4 Nd (2 at 2.89 and 2 at 3.28 Å) [1 more Ni at 2.90 Å]. B has 6 Ni at 2.05 Å and 3 Nd at 2.89 Å [BNi₆Nd₃ tricapped trigonal prism].", "Formation energy: −0.394 eV per atom, from double hcp Nd (space group P6_3/mmc), ferromagnetic fcc Ni (space group Fm-3m) and α-rhombohedral B (space group R-3m).", "Magnetism: undecided, since the lowest states are too close to rank with confidence. One has opposed spins and no net moment, and the results here are for another, which is ferromagnetic, with a net moment of 1.11 μB per formula unit (μ₀M = 0.055 T). The moments within atomic spheres, whose radii are about 0.4 of each atom's shortest bond and so grow with it, are Ni1 0.24, Ni2 0.13 μB. DFT often gives a metal weak moments that the real one lacks, so these may not be real. Nd's 4f moment is left out, since its 4f electrons are held in the core.", "No state is clearly lower than this one, of those found from six collinear starts. On the structure relaxed from parallel spins, rougher runs with fewer k-points give the states these energies in meV per magnetic atom, by the share of Ni1–Ni1 pairs that are opposed: all at 10.89 Å, −0.3; parallel, 0; no moments, +2.3. With the full k-points, and relaxed only where that promised a gain, the best other state lies 0.7 meV per magnetic atom lower. That is within these runs' error, and here parallel spins are shown. The atoms that count as magnetic here are 54% of the Ni.", "Band gap (rev-vdW-DF2): none, so it is a metal. The density of states at the Fermi level, averaged over about 0.1 eV, is 0.75 per eV per atom. Its spin polarisation is 43%, in favour of the minority spin."]}, "run_times": {"this_calculation": ["The learned potential PET-OMat, first guess at the structure, which DFT may not use (18 atoms): 7 s on 4 vCPUs (AMD EPYC).", "VASP, rev-vdW-DF2 single point, 11 runs: from 1.7 min (18 atoms, 147 k-points, light settings) to 31 min (36 atoms, 128 k-points, spin-polarised) on 32 vCPUs, summing to 1.9 h.", "The learned potential PET-OMat, finite-difference Hessian to precondition DFT's relaxation (18 atoms): 9 s on 4 vCPUs (AMD EPYC).", "VASP, rev-vdW-DF2 relaxation (18 atoms, 108 k-points, spin-polarised, 5 steps): 16 min on 32 vCPUs (Intel Xeon).", "VASP, rev-vdW-DF2 single point with band energies (18 atoms, 256 k-points, bands at 72 k-points, spin-polarised): 17 min on 32 vCPUs (AMD EPYC).", "Together these used 79 vCPU-hours."]}}